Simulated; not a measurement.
{"formula": "LiTlReCl6", "space_group": "P-31c", "property": "band gap", "method": {"name": "HSE06, without phonons or spin–orbit coupling", "program": "dft", "known_error": "In our one test on a magnet of a 4d or 5d metal HSE06's gap was about 2 eV wider than the measured one, and in 44 magnetic insulators of 3d metals it missed by 0.7 eV on average."}, "notes": ["Whether the gap is direct is judged in the zone of the magnetic cell, which is twice as large as the crystal's primitive cell and folds its bands.", "Excitations within a partly filled d shell can absorb light far below this gap.", "Spin–orbit coupling, which is left out, may change this gap.", "The remaining notes are on the crystal's structure and ground state.", "The magnetic orders were compared without spin–orbit coupling, which is strong on Re, and can change which is lowest.", "r²SCAN+rVV10 can choose the wrong magnetic order, or give one to a crystal that really has none."], "caution": "The crystal's structure or ground state is in some doubt; see the notes after the results.", "structure": {"cell": {"a": 6.355, "c": 13.867}, "sites": [["Li", "2c", "1/3", "2/3", 0.25], ["Tl", "2b", 0, 0, 0], ["Re", "2d", "2/3", "1/3", 0.25], ["Cl", "12i", 0.0198, 0.3752, 0.6513]], "relaxed_in": "r²SCAN+rVV10", "starting_structure": "a calculated one from the Alexandria database"}, "values": {"band_gap_eV": 2.82, "gap_type": "direct", "least_direct_gap_eV": 2.82, "band_gap_with_spin_orbit_eV": null}, "ground_state": {"method": "r²SCAN+rVV10", "program": "dft", "energy_above_hull_meV_per_atom": 37, "band_gap_eV": 1.83, "band_gap_with_spin_orbit_eV": 1.59, "magnetic_order": "antiferromagnetic"}, "notes_on_the_results": {"notes": ["HSE06 with spin–orbit coupling isn't set up here for magnets. The change that the coupling makes in r²SCAN+rVV10 would leave a gap of 2.59 eV, but what it does to this partly filled shell there needn't hold in HSE06.", "The remaining notes are on the crystal's structure and ground state.", "The ground state's band edges weren't searched for again with spin–orbit coupling, so its gap with that may be too wide."]}, "run_times": {"this_property": ["HSE06 single point with band energies (36 atoms, 6 k-points, bands at 8 k-points, spin-polarised): 2.6 min on 32 vCPUs (Intel Xeon)."]}}